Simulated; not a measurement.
{"reaction": "Si(NH2)(NMe2)3 → Si(NH2)(NMe2)2 + NMe2", "what": "Loss of NMe2 from aminotris(dimethylamino)silane as a radical, in the gas", "ligands": {"NH2": "amido", "NMe2": "dimethylamido"}, "about": "Each species is calculated as one uncharged molecule in vacuum, in its lowest form found, whatever its form in a real solid, liquid or vapour. Molecules are chosen to fill series, and some have never been made.", "series": ["Loss of NMe2 from M(NH2)(NMe2)3 as a radical, in the gas", "Loss of X from Si(NH2)X3 as a radical, in the gas", "Loss of NMe2 from Si(NMe2)3Z as a radical, in the gas", "Loss of NMe2 from Si(NMe2)ₙ(NH2)₄₋ₙ as a radical, in the gas"], "method": {"program": "The DFT code, in Gaussian basis sets, with all electrons and scalar relativity (X2C).", "structures": "Shapes, conformers and spins were searched with the learned potential OrbMol-v2. The lowest few of each spin were then relaxed in PBE0-D3(BJ), which also gave the harmonic vibrations. That used x2c-TZVPPall on C and H, and the energies' basis on other atoms.", "energies": "Single points on those structures, each with a search for lower electronic states, in x2c-TZVPPall (quadruple zeta from K on) with added diffuse functions, and with no counterpoise correction. Open shells are unrestricted, and so is a singlet where that lowers it. Each species has the spin that is lowest in ωB97M-V, which is the main method. ωB97M(2) is a double hybrid.", "CCSD(T)": "On restricted Hartree–Fock orbitals, in x2c-TZVPPall, plus MP2's change on going to x2c-QZVPPall with added diffuse functions. Hf to Hg instead have cc-pwCVTZ-PP and cc-pwCVQZ-PP, with core potentials. The valence is correlated, with any shells just under it, and the rest is frozen. It isn't extrapolated to a complete basis.", "thermal_terms": "An ideal gas at 1 bar, of rigid rotors with PBE0-D3(BJ)'s unscaled harmonic vibrations. The entropy of modes under about 100 cm⁻¹ is damped by Grimme's formula. Only one conformer counts, so entropies and free energies of floppy molecules are rough. All the methods share these terms, and the spin–orbit shift.", "charges_and_bond_orders": "Intrinsic charges and spin populations come from the DFT code's own form of intrinsic atomic orbitals, and bond orders are Wiberg–Mayer indices in similar orbitals.", "spin_orbit_coupling": "Only degenerate radicals' first-order lowering is counted, from their PBE0 orbitals, or for a free atom from the DFT code's built-in PBE atom."}, "check_against_measurements": "This reaction counts as unchecked, as the check had too few cases like it. On 36 measured main-group bond enthalpies (nearly all to H, halogens or alkyls, and none of them to Ga or In), ωB97M-V is off by a mean of 10 kJ/mol (3.1%), and passes the marks that were set beforehand.", "check_of_the_search": "Of 139 random reactions that were searched again, with 2.5 times the effort and other random starts, 0 of 263 species and 2 of 32 saddles came out over 4 kJ/mol lower. The largest fall in a barrier was 41 kJ/mol (13%). The reaction enthalpies moved by a mean of 0.1 kJ/mol (0.04%). That leaves out 1 whose repeat hadn't ended.", "products_less_reactants": {"enthalpy_at_298_K_kJ_per_mol": {"ωB97M-V": 421.2, "PBE0-D3(BJ)": 390.4, "r²SCAN-D4": 373.9, "ωB97M(2)": 420.7, "CCSD(T)": 417.6}, "agreement": "The 5 values agree on its sign. They span 47 kJ/mol, or 11% of ωB97M-V's.", "its_parts_kJ_per_mol": {"ωB97M-V electronic energy": 435.6, "spin–orbit shift": 0.0, "PBE0-D3(BJ) zero-point energy": -18.0, "heating to 298 K": 3.7}, "PBE0-D3(BJ)_entropy_at_298_K_J_per_mol_K": 216, "ωB97M-V_Gibbs_energy_at_1_bar_kJ_per_mol": {"298 K": 357, "500 K": 313, "700 K": 270}, "D3(BJ)_dispersion's_part_of_PBE0's_value_kJ_per_mol": 21.6}, "the_broken_bond_in_PBE0-D3(BJ)": {"ligand": "NMe2", "distances_Å": {"Si–N": 1.721}, "bond_order": 0.81, "relaxed_force_constant_N_per_m": 412, "ligand's_intrinsic_charge_e": -0.38, "ligand's_Bader_charge_e": -0.8, "electronic_energy_to_part_the_unrelaxed_fragments_kJ_per_mol": 414, "their_relaxation_afterwards_kJ_per_mol": {"the rest": -9, "the ligand": -1}}, "ceilings_on_the_rate": {"method": "A rough ceiling, as no path was searched: the equilibrium constant, times the rate at which the two products would rejoin if every collision of hard spheres 5 Å across did so, and at most kT/h. A barrier to rejoining, a change of spin or the need to line up makes the real rate lower, perhaps by powers of ten. It's the forward rate alone, in the high-pressure limit, so a small molecule at a reactor's pressure can be far slower, and a surface far faster. The rates aren't checked against measurements, and an error of 10 kJ/mol changes one 8-fold at 300 °C. The methods share their entropies, whose error can be tenfold too, and isn't in the spread.", "200 °C": {"log10_of_the_rate_per_s": {"ωB97M-V": -25.4, "PBE0-D3(BJ)": -22.0, "r²SCAN-D4": -20.1, "ωB97M(2)": -25.3, "CCSD(T)": -25.0}, "spread_across_methods_in_powers_of_ten": 5.2, "in_ωB97M-V": {"set_by": "the products' parting", "ΔH_kJ_per_mol": 420, "log10_of_the_prefactor_of_exp(−ΔH/RT)_per_s": 21.0}}, "300 °C": {"log10_of_the_rate_per_s": {"ωB97M-V": -17.3, "PBE0-D3(BJ)": -14.5, "r²SCAN-D4": -13.0, "ωB97M(2)": -17.2, "CCSD(T)": -17.0}, "spread_across_methods_in_powers_of_ten": 4.3, "in_ωB97M-V": {"set_by": "the products' parting", "ΔH_kJ_per_mol": 419, "log10_of_the_prefactor_of_exp(−ΔH/RT)_per_s": 20.9}}, "400 °C": {"log10_of_the_rate_per_s": {"ωB97M-V": -11.6, "PBE0-D3(BJ)": -9.2, "r²SCAN-D4": -8.0, "ωB97M(2)": -11.6, "CCSD(T)": -11.4}, "spread_across_methods_in_powers_of_ten": 3.7, "in_ωB97M-V": {"set_by": "the products' parting", "ΔH_kJ_per_mol": 419, "log10_of_the_prefactor_of_exp(−ΔH/RT)_per_s": 20.8}}}, "species": [{"species": "Si(NH2)(NMe2)3", "name": "aminotris(dimethylamino)silane", "formula": "C6H20N4Si", "spin": "singlet", "starts_relaxed": {"by the learned potential": 32, "by DFT, until clearly higher": 2}, "in_PBE0-D3(BJ)": {"bonds_to_the_centre": [{"ligand": "NH2", "count": 1, "distances_Å": {"Si–N": 1.719}, "bond_order": 0.84, "relaxed_force_constant_N_per_m": 383, "ligand's_intrinsic_charge_e": -0.38}, {"ligand": "NMe2", "count": 3, "distances_Å": {"Si–N": 1.719}, "bond_order": 0.8, "relaxed_force_constant_N_per_m": 406, "ligand's_intrinsic_charge_e": -0.38}], "angles_degrees": {"N–Si–N": [104, 105, 111, 112, 113]}, "centre's_charge_e": {"intrinsic": 1.51, "Bader": 3.16}, "dipole_moment_D": 0.59, "highest_filled_level_eV": -5.91, "orbital_gap_eV": 5.64, "zero_point_energy_kJ_per_mol": 722.9, "entropy_at_298_K_J_per_mol_K": 527, "strongest_harmonic_infrared_bands_[cm⁻¹,km/mol]": [[1024, 414], [1331, 213], [2970, 478], [2975, 150], [3011, 310]], "atoms_Å": "Si 0.000 0.000 0.000; N 1.667 0.293 0.297; H 2.193 -0.255 0.957; H 2.042 1.222 0.214; C -0.517 0.413 -2.689; N -0.548 0.922 -1.344; C -0.646 2.358 -1.280; H -0.489 -0.676 -2.683; H -1.415 0.721 -3.242; H 0.354 0.772 -3.257; H -0.683 2.690 -0.242; H -1.558 2.713 -1.779; H 0.204 2.857 -1.769; C 0.877 -2.439 -1.032; N -0.096 -1.692 -0.276; C -1.309 -2.428 -0.036; H 1.766 -1.834 -1.207; H 0.484 -2.759 -2.009; H 1.179 -3.347 -0.495; H -1.835 -2.682 -0.968; H -1.991 -1.849 0.588; H -1.098 -3.371 0.485; C -0.604 0.304 2.677; N -1.006 0.487 1.308; C -2.405 0.795 1.170; H 0.471 0.134 2.742; H -1.111 -0.550 3.150; H -0.836 1.193 3.277; H -2.654 1.736 1.679; H -3.047 0.015 1.606; H -2.667 0.898 0.117"}}, {"species": "Si(NH2)(NMe2)2", "name": "amidobis(dimethylamido)silicon", "formula": "C4H14N3Si", "spin": "doublet", "⟨S²⟩_in_ωB97M-V": 0.752, "starts_relaxed": {"by the learned potential": 32, "by DFT, until clearly higher": 1}, "in_PBE0-D3(BJ)": {"bonds_to_the_centre": [{"ligand": "NH2", "count": 1, "distances_Å": {"Si–N": 1.729}, "bond_order": 0.92, "relaxed_force_constant_N_per_m": 308, "ligand's_intrinsic_charge_e": -0.36}, {"ligand": "NMe2", "count": 2, "distances_Å": {"Si–N": 1.727}, "bond_order": 0.9, "relaxed_force_constant_N_per_m": 361, "ligand's_intrinsic_charge_e": -0.34}], "angles_degrees": {"N–Si–N": [109]}, "centre's_charge_e": {"intrinsic": 1.04, "Bader": 2.31}, "centre's_intrinsic_spin_population": 0.68, "dipole_moment_D": 0.74, "highest_filled_level_eV": -4.48, "orbital_gap_eV": 3.29, "zero_point_energy_kJ_per_mol": 502.1, "entropy_at_298_K_J_per_mol_K": 463, "strongest_harmonic_infrared_bands_[cm⁻¹,km/mol]": [[1016, 223], [1240, 120], [1324, 112], [2983, 324], [3019, 177]], "atoms_Å": "Si 0.000 0.000 0.000; N -1.407 -0.181 -0.989; H -1.741 -1.099 -1.230; H -1.537 0.464 -1.753; C 1.025 2.606 0.281; N 0.869 1.406 -0.500; C 1.725 1.358 -1.660; H 2.051 2.721 0.659; H 0.345 2.590 1.132; H 0.797 3.495 -0.321; H 1.594 0.412 -2.190; H 2.786 1.444 -1.390; H 1.494 2.173 -2.358; C 0.512 0.203 2.683; N -0.483 0.208 1.641; C -1.836 0.131 2.129; H 1.516 0.215 2.252; H 0.433 -0.687 3.321; H 0.414 1.084 3.330; H -2.003 -0.775 2.727; H -2.534 0.129 1.294; H -2.067 0.992 2.770"}}, {"species": "NMe2", "name": "dimethylaminyl radical", "formula": "C2H6N", "smiles": "C[N]C", "spin": "doublet", "⟨S²⟩_in_ωB97M-V": 0.754}], "run_times": ["search over shapes, conformers and spins, with the learned potential OrbMol-v2, 3 runs (9 to 31 atoms): 11 to 141 s each on 4 vCPUs (AMD EPYC).", "PBE0-D3(BJ) relaxations and vibrations, in the DFT code (31 atoms): 102 s on 16 vCPUs (AMD EPYC).", "single points in four functionals, with PBE0's charges and bond orders, in the DFT code (31 atoms): 76 s on 16 vCPUs (AMD EPYC).", "PBE0-D3(BJ) relaxations and vibrations, in the DFT code (22 atoms): 197 s on 8 vCPUs (AMD EPYC).", "single points in four functionals, with PBE0's charges and bond orders, in the DFT code (22 atoms): 102 s on 8 vCPUs (AMD EPYC).", "PBE0-D3(BJ) relaxations and vibrations, in the DFT code (9 atoms): 16 s on 4 vCPUs (AMD EPYC).", "single points in four functionals, with PBE0's charges and bond orders, in the DFT code (9 atoms): 31 s on 4 vCPUs (AMD EPYC).", "CCSD(T) in a triple-zeta basis, and MP2 in a quadruple-zeta one, in the DFT code (31 atoms): 42 s on one H200.", "CCSD(T) in a triple-zeta basis, and MP2 in a quadruple-zeta one, in the DFT code (22 atoms): 1,439 s on 32 vCPUs (AMD EPYC).", "CCSD(T) in a triple-zeta basis, and MP2 in a quadruple-zeta one, in the DFT code (9 atoms): 28 s on 8 vCPUs (AMD EPYC).", "PBE0-D3(BJ) single points of the two unrelaxed fragments, in the DFT code (22 atoms): 11 s on 8 vCPUs (AMD EPYC)."]}